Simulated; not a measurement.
{"property": "formation energy and charge levels of a defect in a 2D semiconductor or insulator", "host": "monolayer WSe₂ (2H)", "formula": "WSe2", "defect": "Hf on a site of W", "symbol": "Hf_W", "series": ["Atoms on a site of W, in monolayer WSe₂, with what is put in changing", "Monolayers with Hf on the site of a cation, with the host changing", "Hf_W in monolayer WSe₂, with the biaxial strain changing"], "method": "Plane-wave PAW DFT in our DFT code, on a free-standing monolayer that repeats only in its plane, with no symmetry and no vibrations. r²SCAN+rVV10 made 60 rough relaxations in a cell of 48 sites at one k-point, from different sites, remade bonds, random moves and net spins, and from the lowest neutral shapes among 120 relaxations in the learned potential PET-MAD and in another. r²SCAN+rVV10 relaxed the lowest few at each charge in the main cell of 108 sites at Γ, and HSE06, which has no dispersion here, relaxed the lowest few of those, and each charge's shape at the next. r²SCAN+rVV10 also tried HSE06's lowest. rev-vdW-DF2 relaxed only r²SCAN+rVV10's lowest, or failing that HSE06's. Each of these three functionals has its own lattice, which is held. Forces were brought under 0.025 eV/Å. The charges from −2 to +2 were tried. The screened hybrid is a single point on HSE06's structure. It is r²SCAN with a share of exact exchange that follows the sheet's calculated screening, from 6% at short range to 100% at long range. Spin–orbit coupling is only in the values that name it, which are single points with any moment along the normal. Each listed charge's lowest state in the main cell was tested by our DFT code's search for lower electronic states. A charged cell is corrected to a lone defect by our own form of the dielectric-slab correction (after Komsa and others, Phys. Rev. X 4, 031044), with r²SCAN+rVV10's static polarisabilities and the far atoms' potentials.", "lab_check_and_known_error": "This kind missed its lab check for levels, sites and ionisation energies, and passed it for the type of doping. The levels were measured by tunnelling in Mo and W dichalcogenides on substrates, while these sheets are free, and are themselves uncertain by 0.1 to 0.35 eV. With spin–orbit shifts added, HSE06's one-electron levels missed 21 measured depths by 0.30 eV on average (14% of the gap, against a mark of 10%), mostly by being shallower, and ordered 87% of clearly different pairs rightly. Its charge transition levels missed 12 by 0.29 eV (15%), the screened hybrid's by 0.27 (14%), and both ordered only 55% rightly. HSE06 had the measured type of doping in 24 of 26 cases, and the site, shape or spin in 10 of 14, some of them measured on thicker crystals, and two hosts' ionisation energies missed by 3% on average. Before doubtful measurements were set aside those were 25 of 29, 10 of 15 and, for three hosts, 6%. No formation energy was checked against a measurement. In r²SCAN+rVV10, and mostly in Mo and W dichalcogenides, a cell about twice as large moved formation energies and levels by 0.02 eV on average (under 1% of the mean energy or gap), though a shallow carrier's can move by 0.2. In that functional VASP repeated 49 formation energies to 0.02 eV on average (0.7% of their mean size), and 99 levels to under 0.01 eV (0.3% of the gap). In 59 cases from across this kind, a search with three times the starts found an HSE06 state that was over 0.1 eV lower (4% of a typical gap) at 10 of 195 charges, by up to 0.85 eV, though at none in a Mo or W dichalcogenide.", "definitions": "A defect counts as named while its guests stay near their sites and no other atom leaves its own by most of a bond. Other defects of the same atoms, such as swaps, weren't searched in full. Charge transition levels are thermodynamic, between the lowest shapes and spins found at each charge, and include the weakly screened energy of charging a sheet in vacuum. Of the band gaps, only the screened hybrid's and G₀W₀'s have that energy too, so a level just beyond another method's edge (a negative depth) can be inside a free sheet's gap. The screened hybrid's depths can be a few tenths of an eV too large, as its gap is mostly wider than G₀W₀'s and lacks spin–orbit coupling. A substrate or a dielectric would narrow the gap, and make donors and acceptors shallower. A carrier spreads over the cell if its mean weight on the outer half of the atoms is over 60% of that on all. A charge that is only such a carrier isn't counted, and a method that doesn't hold a charge has no value for its levels. A defect that is positive at mid-gap acts as a donor, and one that is negative as an acceptor, while a neutral one may still be a deep trap. There two charges are given where a level lies within 0.1 eV, and a neutral defect's spread carrier counts as given up. The screening length is 2π times the in-plane polarisability. One-electron levels are Kohn–Sham eigenvalues above that method's valence band, aligned by the far atoms with no charge correction. They're among the ten bands on either side of the last filled one, less those that spread over the cell. Without spin or spin–orbit coupling each holds two electrons. HSE06's solid reservoirs have r²SCAN+rVV10's cells, which are scaled to its own minimum unless they hold layers, chains or molecules. In a limit that is rich in one of the host's elements, the monolayer sets the other's, and no further compound is considered. A method in which the monolayer is unstable against its elements has no such limits. Heights count from the bent sheet, and nearest atoms are in Å from the defect's middle, with z along the normal. Moments are Hirshfeld's. A small v is a vacancy.", "notes": ["Hf_W(+1) has another spin within 0.05 eV in HSE06, so its spin is undecided.", "Hf_W(0) has another spin within 0.05 eV in HSE06, so its spin is undecided.", "Hf_W(0) ended with other moments in r²SCAN+rVV10 with spin–orbit coupling than it started with.", "At the charge +2, HSE06 didn't hold a further hole at the defect."], "host_values": {"lattice_constants_Å": {"HSE06": [3.287], "r²SCAN+rVV10": [3.299], "rev-vdW-DF2": [3.304]}, "bonds_in_HSE06_Å": {"W–Se": [2.52]}, "band_gap_eV": {"HSE06": 2.08, "screened hybrid": 2.58, "r²SCAN+rVV10": 1.7, "rev-vdW-DF2": 1.6, "r²SCAN+rVV10 with spin–orbit coupling": 1.41, "G₀W₀ from r²SCAN, on HSE06's structure": 2.35}, "valence_band_from_the_vacuum_eV": {"HSE06": -5.47, "screened hybrid": -5.77, "r²SCAN+rVV10": -5.34, "rev-vdW-DF2": -5.31, "r²SCAN+rVV10 with spin–orbit coupling": -5.09}, "static_screening_length_in_r²SCAN+rVV10_Å": 44.1, "formation_energy_eV_per_formula_unit": {"HSE06": -1.94, "r²SCAN+rVV10": -1.62, "rev-vdW-DF2": -1.48}}, "formation_energy_when_neutral_eV": {"from hcp Hf and bcc W": {"HSE06": -0.79, "r²SCAN+rVV10": -1.02, "rev-vdW-DF2": -0.73}, "on the two limits": "They are lower bounds, since a guest's own compounds with the host's elements may form first, which can raise them by several eV.", "W-rich, with Hf from hcp Hf": {"HSE06": -0.79, "r²SCAN+rVV10": -1.02, "rev-vdW-DF2": -0.73}, "Se-rich, with Hf from hcp Hf": {"HSE06": -2.73, "r²SCAN+rVV10": -2.64, "rev-vdW-DF2": -2.21}}, "charge_with_the_Fermi_level_at_mid_gap": {"HSE06": "-1", "screened hybrid": "-1", "r²SCAN+rVV10": "-1", "rev-vdW-DF2": "-1"}, "charges_stable_within_the_gap": {"HSE06": [0, -1, -2], "screened hybrid": [1, 0, -1, -2]}, "charge_transition_levels": [{"transition": "(+1/0)", "from_the_vacuum_eV": {"HSE06": -5.57, "screened hybrid": -5.57, "r²SCAN+rVV10": -5.52, "rev-vdW-DF2": -5.53}, "above_the_valence_band_eV": {"HSE06": -0.09, "screened hybrid": 0.19, "r²SCAN+rVV10": -0.18, "rev-vdW-DF2": -0.22}, "below_the_conduction_band_eV": {"HSE06": 2.17, "screened hybrid": 2.38, "r²SCAN+rVV10": 1.88, "rev-vdW-DF2": 1.82}}, {"transition": "(0/-1)", "from_the_vacuum_eV": {"HSE06": -4.76, "screened hybrid": -4.77, "r²SCAN+rVV10": -4.75, "rev-vdW-DF2": -4.78, "r²SCAN+rVV10 with spin–orbit coupling": -4.64}, "above_the_valence_band_eV": {"HSE06": 0.72, "screened hybrid": 1.0, "r²SCAN+rVV10": 0.6, "rev-vdW-DF2": 0.53, "r²SCAN+rVV10 with spin–orbit coupling": 0.45}, "below_the_conduction_band_eV": {"HSE06": 1.36, "screened hybrid": 1.58, "r²SCAN+rVV10": 1.1, "rev-vdW-DF2": 1.07, "r²SCAN+rVV10 with spin–orbit coupling": 0.96}}, {"transition": "(-1/-2)", "from_the_vacuum_eV": {"HSE06": -3.9, "screened hybrid": -3.91, "r²SCAN+rVV10": -3.9, "rev-vdW-DF2": -3.95, "r²SCAN+rVV10 with spin–orbit coupling": -3.84}, "above_the_valence_band_eV": {"HSE06": 1.58, "screened hybrid": 1.86, "r²SCAN+rVV10": 1.44, "rev-vdW-DF2": 1.36, "r²SCAN+rVV10 with spin–orbit coupling": 1.25}, "below_the_conduction_band_eV": {"HSE06": 0.5, "screened hybrid": 0.72, "r²SCAN+rVV10": 0.26, "rev-vdW-DF2": 0.24, "r²SCAN+rVV10 with spin–orbit coupling": 0.16}}], "agreement_of_the_methods": "HSE06, r²SCAN+rVV10 and rev-vdW-DF2 agree on the sign of the formation energy from the elements, and span 0.29 eV, or 28% of the largest. HSE06, screened hybrid, r²SCAN+rVV10 and rev-vdW-DF2 agree on its charge at mid-gap. From the vacuum, the 4 functionals' (+1/0) levels span 0.05 eV, or 2% of HSE06's gap. From the vacuum, the 4 functionals' (0/-1) levels span 0.03 eV, or 1% of HSE06's gap. From the vacuum, the 4 functionals' (-1/-2) levels span 0.05 eV, or 2% of HSE06's gap.", "states": [{"charge": 1, "method": "HSE06", "net_spin_μB": 3, "structure": "One Hf lies on a site of W, with 6 Se at 2.62 Å and 6 W at 3.39 Å.", "largest_moments_μB": ["W 0.30", "W 0.30", "W 0.30", "W 0.30", "W 0.30", "W 0.30", "Hf 0.30"], "Bader_charges_e": ["Hf +1.90"], "one_electron_levels_in_the_gap_eV": {"HSE06": ["1.77: up, empty, 74% on W, 25% on Se", "0.49 (×2): down, empty, 62% on W, 30% on Se, 8% on Hf", "0.62: down, empty, 53% on W, 35% on Se, 12% on Hf"]}, "charge_correction_eV": 0.71, "nearest_atoms": ["Hf 0.00 0.00 0.00", "Se 1.75 -1.01 1.68", "Se -1.75 -1.01 1.68", "Se -1.75 -1.01 -1.68", "Se 0.00 2.02 1.68", "Se 0.00 2.02 -1.68", "Se 1.75 -1.01 -1.68", "W 1.66 2.95 0.00", "W -3.39 -0.04 0.00", "W -1.73 -2.92 0.00", "W -1.66 2.95 0.00", "W 1.73 -2.92 0.00", "W 3.39 -0.04 0.00"], "next_states_found": [{"higher_by_eV": {"HSE06": 0.03}, "net_spin_μB": 1, "structure": "One Hf lies on a site of W, with 6 Se at 2.62 Å and 6 W at 3.39 Å."}]}, {"charge": 0, "method": "HSE06", "net_spin_μB": 2, "structure": "One Hf lies 0.05 Å sideways from a site of W, with 6 Se at 2.61 (×4) and 2.65 (×2) Å and 6 W at 3.29 (×2), 3.38 (×2) and 3.43 (×2) Å.", "largest_moments_μB": ["W 0.32", "W 0.32", "W 0.30", "W 0.30", "Hf 0.20"], "Bader_charges_e": ["Hf +1.88"], "one_electron_levels_in_the_gap_eV": {"HSE06": ["1.90: up, empty, 72% on W, 27% on Se", "0.63: down, empty, 61% on W, 31% on Se, 8% on Hf", "0.69: down, empty, 55% on W, 34% on Se, 11% on Hf"], "r²SCAN+rVV10 with spin–orbit coupling": ["0.19 (×2): empty"]}, "nearest_atoms": ["Hf 0.00 0.00 0.00", "Se 0.00 2.06 1.66", "Se 0.00 2.06 -1.67", "Se 1.74 -0.95 1.69", "Se 1.74 -0.95 -1.69", "Se -1.75 -0.95 -1.69", "Se -1.74 -0.95 1.69", "W 1.65 -2.84 0.00", "W -1.65 -2.84 0.00", "W 3.38 0.00 0.00", "W -3.38 0.00 0.00", "W -1.66 3.01 0.00", "W 1.66 3.01 0.00"], "next_states_found": [{"higher_by_eV": {"HSE06": 0.02}, "net_spin_μB": 0, "structure": "One Hf lies 0.05 Å sideways from a site of W, with 6 Se at 2.61 (×4) and 2.64 (×2) Å and 6 W at 3.29 (×2), 3.38 (×2) and 3.43 (×2) Å. Its moments are opposed (a broken-symmetry state), so this isn't a true gap between multiplets."}]}, {"charge": -1, "method": "HSE06", "net_spin_μB": 1, "structure": "One Hf lies 0.06 Å sideways from a site of W, with 6 Se at 2.59 (×2) and 2.63 (×4) Å and 6 W at 3.28 (×2), 3.34 (×2) and 3.43 (×2) Å.", "largest_moments_μB": ["W 0.31", "W 0.31", "Hf 0.10"], "Bader_charges_e": ["Hf +1.86"], "one_electron_levels_in_the_gap_eV": {"HSE06": ["0.05: up, filled, 54% on W, 36% on Se, 9% on Hf", "0.16 (×2): up, filled, 66% on W, 30% on Se, 5% on Hf", "0.16 (×2): down, filled, 63% on W, 31% on Se, 6% on Hf", "0.82: down, empty, 56% on W, 34% on Se, 9% on Hf"], "r²SCAN+rVV10 with spin–orbit coupling": ["0.10: filled", "0.15: filled", "0.31: empty"]}, "charge_correction_eV": 0.77, "nearest_atoms": ["Hf 0.00 0.00 0.00", "Se 1.68 -0.97 1.72", "Se 1.68 -0.97 -1.72", "Se -1.78 -0.97 1.68", "Se -0.06 2.03 1.68", "Se -0.06 2.03 -1.68", "Se -1.78 -0.97 -1.68", "W 1.61 -2.86 0.00", "W 3.28 0.03 0.00", "W 1.62 2.92 0.00", "W -1.71 -2.86 0.00", "W -1.69 2.98 0.00", "W -3.43 -0.03 0.00"]}, {"charge": -2, "method": "HSE06", "net_spin_μB": 0, "structure": "One Hf lies on a site of W, with 6 Se at 2.61 Å and 6 W at 3.33 Å.", "Bader_charges_e": ["Hf +1.84"], "one_electron_levels_in_the_gap_eV": {"HSE06": ["0.31 (×3): filled, 59% on W, 33% on Se, 8% on Hf"], "r²SCAN+rVV10 with spin–orbit coupling": ["0.14 (×2): filled", "0.26 (×2): filled"]}, "charge_correction_eV": 3.04, "nearest_atoms": ["Hf 0.00 0.00 0.00", "Se 0.00 1.99 -1.70", "Se -1.72 -0.99 1.70", "Se -1.72 -0.99 -1.70", "Se 0.00 1.99 1.70", "Se 1.72 -0.99 1.70", "Se 1.72 -0.99 -1.70", "W 1.67 -2.88 0.00", "W 1.66 2.89 0.00", "W -1.66 2.89 0.00", "W 3.33 -0.01 0.00", "W -3.33 -0.01 0.00", "W -1.67 -2.88 0.00"]}], "run_times": ["r²SCAN+rVV10 single point in our DFT code (48 atoms): 18 s on 4 vCPUs (AMD EPYC).", "r²SCAN+rVV10 rough relaxations of the search, up to eight in turn, in our DFT code, 15 runs (48 atoms): 47 to 2,006 s each on 4 vCPUs (AMD EPYC, Intel Xeon).", "relaxations with a learned potential, and not DFT (48 atoms): 9 s on one shared H100.", "relaxations with the learned potential PET-MAD, and not DFT (48 atoms): 64 s on 16 vCPUs (AMD EPYC).", "r²SCAN+rVV10 single point in our DFT code, 6 runs (108 atoms): 35 to 82 s each on 16 vCPUs (AMD EPYC).", "r²SCAN+rVV10 relaxation in our DFT code, 9 runs (108 atoms): 44 to 321 s each on 16 vCPUs (AMD EPYC, Intel Xeon).", "HSE06 single point in our DFT code (108 atoms): 14 s on one H200.", "HSE06 relaxation in our DFT code, 4 runs (108 atoms): 16 to 24 s each on one H100.", "HSE06 relaxation in our DFT code, 5 runs (108 atoms): 13 to 21 s each on one H200.", "HSE06 search for a lower electronic state in our DFT code, 4 runs (108 atoms): 38 to 58 s each on one H200.", "r²SCAN+rVV10 search for a lower electronic state in our DFT code, 5 runs (108 atoms): 197 to 1,355 s each on 16 vCPUs (AMD EPYC, Intel Xeon).", "screened hybrid single point in our DFT code (108 atoms): 24 s on one H100.", "screened hybrid single point with a search for a lower electronic state in our DFT code, 4 runs (108 atoms): 42 to 102 s each on one H200.", "rev-vdW-DF2 single point in our DFT code (108 atoms): 27 s on 16 vCPUs (AMD EPYC).", "rev-vdW-DF2 relaxation with a search for a lower electronic state in our DFT code, 4 runs (108 atoms): 52 to 208 s each on 16 vCPUs (AMD EPYC).", "r²SCAN+rVV10 spin–orbit single point in our DFT code (108 atoms): 14 s on one H100.", "r²SCAN+rVV10 spin–orbit single point with a search for a lower electronic state in our DFT code, 4 runs (108 atoms): 21 to 97 s each on one H200."]}